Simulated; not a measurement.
{"material": "In(101) on B-ended Mo₂B(001) (CuAl₂ structure)", "family": "metal films on borides", "design": {"metal": "In(101)", "substrate": "Mo2B(001):B"}, "interface": "In(101) on B-ended Mo₂B(001) (CuAl₂ structure)", "metal_structure": "body-centred tetragonal", "model": "A clean film on a clean face, at 0 K. It is strained to a common cell with at least six of its atoms to a layer, and never to a smaller one or a multiple of that, even where the two lattices match, so it usually meets the face at many different sites. The work of adhesion is the work to part them, or twice the metal's surface energy if that is less. The contact angle follows from it by the Young–Dupré equation.", "method": "r²SCAN+rVV10 with PAW at 450 eV, in the DFT code. The learned potential PET-MAD searched for the face's reconstruction and the film's placing, and DFT relaxed the lowest that it found, with the ceramic's lower half held and the film's outer layers rigid. There is no dipole correction. Each material's crystal and surface energy, and an insulator's band edges, were calculated once beforehand, and aren't among this design's timed runs.", "check_against_measurements": {"summary": "The work of adhesion was compared with published wetting, mostly read at second hand (Samsonov 1973, Passerone 2006 and 2007, and others). Nearly all is of liquid drops, whose works were divided by 0.78, the median ratio of the liquids' measured tensions to the calculated surface energies. On 18 pairs, changes were 1.21 J/m² off, against 1.36 for predicting none. All 18 were calculated to wet fully, though 13 were measured at over 90°, perhaps on oxidised faces. Each value is then twice the metal's surface energy, whatever the substrate. With one disputed pair, Cu on TiB₂, the method is no better than predicting no change. The height is unchecked. Those pairs are all on TiB₂, ZrB₂ and HfB₂, so the other borides are unchecked, as are films of Sb, Bi and compounds.", "properties": {"work of adhesion": {"bar": "missed, with an error in a change of 1.21 J/m² where at most 0.45 was allowed, and 55% of signs right where 80% were needed", "least_change_taken_as_resolved": "1.3 J/m²"}}}, "warnings": ["This face's ending names its highest atoms, or an ionic crystal's highest cation, which needn't make up its whole outer plane."], "caution": "Some of these results are doubtful; see the notes after them.", "work_of_adhesion_J_per_m2": 1.03, "work_to_part_J_per_m2": 1.96, "work_to_part_before_sides_relax_J_per_m2": 2.15, "work_to_part_by_PET_MAD_J_per_m2": 1.66, "contact_angle_degrees": 0, "metal_surface_energy_J_per_m2": 0.52, "ceramic_surface_energy_mean_of_both_faces_J_per_m2": 3.36, "first_layer_above_highest_ceramic_atom_angstrom": 1.89, "first_layer_to_nearest_ceramic_atom": {"In–Mo": {"least_angstrom": 2.87, "mean_angstrom": 2.99}, "In–B": {"least_angstrom": 2.4, "mean_angstrom": 2.61}}, "in_the_top_angstrom_of_a_cell_of_the_bare_face": "2 B and 4 Mo", "area_angstrom2": 91.7, "film_principal_strains": [0.0057, -0.0396], "angle_as_laid_between_film_shortest_in_plane_bond_and_face_shortest_repeat_degrees": 31.0, "k_mesh": [5, 2, 1], "crystals": ["Mo₂B is indexed in I4/mcm, with a = 5.530 Å, c = 4.740 Å, as DFT relaxed it. It started from the Crystallography Open Database's entry 1511240, which PET-MAD relaxed first."], "structure_relaxed_by_PET_MAD": {"cell_angstrom": [[5.53, 0.0, 0.0], [0.0, 16.59, 0.0], [0.0, 0.0, 29.154]], "elements": ["Mo", "Mo", "Mo", "Mo", "Mo", "Mo", "Mo", "Mo", "Mo", "Mo", "Mo", "Mo", "B", "B", "B", "B", "B", "B", "Mo", "Mo", "Mo", "Mo", "Mo", "Mo", "Mo", "Mo", "Mo", "Mo", "Mo", "Mo", "B", "B", "B", "B", "B", "B", "Mo", "Mo", "Mo", "Mo", "Mo", "Mo", "Mo", "Mo", "Mo", "Mo", "Mo", "Mo", "B", "B", "B", "B", "B", "B", "Mo", "Mo", "Mo", "Mo", "Mo", "Mo", "Mo", "Mo", "Mo", "Mo", "Mo", "Mo", "B", "B", "B", "B", "B", "B", "In", "In", "In", "In", "In", "In", "In", "In", "In", "In", "In", "In", "In", "In", "In", "In", "In", "In", "In", "In", "In", "In", "In", "In", "In", "In", "In", "In", "In", "In", "In", "In", "In", "In", "In", "In", "In", "In", "In", "In"], "positions_angstrom": [[3.636, 0.998, 5.507], [3.636, 6.528, 5.507], [3.636, 12.058, 5.507], [0.992, 1.898, 5.504], [0.992, 7.428, 5.504], [0.992, 12.958, 5.504], [1.894, 4.54, 5.502], [1.894, 10.07, 5.502], [1.894, 15.6, 5.502], [4.539, 3.633, 5.5], [4.539, 9.163, 5.5], [4.539, 14.693, 5.5], [2.765, 2.768, 6.698], [2.765, 8.298, 6.698], [2.765, 13.829, 6.698], [5.53, 16.589, 6.406], [5.53, 5.529, 6.406], [5.53, 11.059, 6.406], [0.936, 3.733, 7.783], [0.936, 9.263, 7.783], [0.936, 14.793, 7.783], [3.732, 4.594, 7.783], [3.732, 10.124, 7.783], [3.732, 15.654, 7.783], [4.595, 1.799, 7.784], [4.595, 7.329, 7.784], [4.595, 12.859, 7.784], [1.799, 0.935, 7.784], [1.799, 6.465, 7.784], [1.799, 11.995, 7.784], [2.765, 2.765, 8.983], [2.765, 8.295, 8.983], [2.765, 13.825, 8.983], [0.0, 0.0, 8.982], [0.0, 5.53, 8.982], [0.0, 11.06, 8.982], [3.714, 0.94, 10.204], [3.695, 6.466, 10.187], [3.686, 12.003, 10.182], [0.955, 1.829, 10.205], [0.926, 7.359, 10.181], [0.936, 12.895, 10.191], [1.829, 4.582, 10.198], [1.819, 10.12, 10.188], [1.836, 15.654, 10.196], [4.598, 3.695, 10.192], [4.581, 9.232, 10.186], [4.59, 14.766, 10.198], [0.015, 0.003, 11.412], [-0.006, 5.519, 11.389], [-0.019, 11.062, 11.371], [2.781, 2.758, 11.418], [2.748, 8.292, 11.376], [2.76, 13.832, 11.4], [0.957, 3.706, 12.579], [0.904, 9.241, 12.52], [0.924, 14.738, 12.542], [3.692, 4.614, 12.538], [3.671, 10.112, 12.524], [3.723, 15.646, 12.581], [4.642, 1.845, 12.555], [4.578, 7.367, 12.542], [4.578, 12.881, 12.523], [1.877, 0.915, 12.557], [1.813, 6.467, 12.512], [1.812, 11.981, 12.546], [2.809, 2.756, 13.283], [2.73, 8.291, 13.245], [2.743, 13.803, 13.28], [0.042, 0.006, 13.284], [-0.022, 5.548, 13.277], [-0.034, 11.058, 13.249], [3.747, 8.665, 15.392], [6.499, 10.704, 15.424], [3.611, 11.718, 15.038], [4.855, 14.316, 15.055], [1.944, 15.445, 15.102], [4.034, 17.381, 15.172], [1.272, 18.568, 15.182], [4.709, 20.493, 15.091], [2.095, 21.629, 15.045], [6.394, 7.639, 15.034], [7.16, 8.924, 18.089], [4.388, 10.686, 18.071], [7.192, 12.384, 18.13], [4.437, 13.982, 18.033], [7.225, 15.628, 18.111], [4.483, 17.274, 18.145], [7.247, 18.933, 18.153], [4.452, 20.568, 18.084], [7.212, 22.202, 18.003], [4.438, 7.226, 18.082], [7.852, 7.897, 20.954], [5.087, 9.556, 20.954], [7.852, 11.215, 20.954], [5.087, 12.874, 20.954], [7.852, 14.533, 20.954], [5.087, 16.192, 20.954], [7.852, 17.851, 20.954], [5.087, 19.51, 20.954], [7.852, 21.17, 20.954], [5.087, 22.828, 20.954], [3.154, 9.717, 23.654], [5.919, 11.376, 23.654], [3.154, 13.036, 23.654], [5.919, 14.694, 23.654], [3.154, 16.354, 23.654], [5.919, 18.013, 23.654], [3.154, 19.672, 23.654], [5.919, 21.331, 23.654], [3.154, 22.99, 23.654], [5.919, 8.058, 23.654]]}, "structure_relaxed_by_DFT": {"cell_angstrom": [[5.53, 0.0, 0.0], [0.0, 16.59, 0.0], [0.0, 0.0, 29.154]], "elements": ["Mo", "Mo", "Mo", "Mo", "Mo", "Mo", "Mo", "Mo", "Mo", "Mo", "Mo", "Mo", "B", "B", "B", "B", "B", "B", "Mo", "Mo", "Mo", "Mo", "Mo", "Mo", "Mo", "Mo", "Mo", "Mo", "Mo", "Mo", "B", "B", "B", "B", "B", "B", "Mo", "Mo", "Mo", "Mo", "Mo", "Mo", "Mo", "Mo", "Mo", "Mo", "Mo", "Mo", "B", "B", "B", "B", "B", "B", "Mo", "Mo", "Mo", "Mo", "Mo", "Mo", "Mo", "Mo", "Mo", "Mo", "Mo", "Mo", "B", "B", "B", "B", "B", "B", "In", "In", "In", "In", "In", "In", "In", "In", "In", "In", "In", "In", "In", "In", "In", "In", "In", "In", "In", "In", "In", "In", "In", "In", "In", "In", "In", "In", "In", "In", "In", "In", "In", "In", "In", "In", "In", "In", "In", "In"], "positions_angstrom": [[3.636, 0.998, 5.507], [3.636, 6.528, 5.507], [3.636, 12.058, 5.507], [0.992, 1.898, 5.504], [0.992, 7.428, 5.504], [0.992, 12.958, 5.504], [1.894, 4.54, 5.502], [1.894, 10.07, 5.502], [1.894, 15.6, 5.502], [4.539, 3.633, 5.5], [4.539, 9.163, 5.5], [4.539, 14.693, 5.5], [2.765, 2.768, 6.698], [2.765, 8.298, 6.698], [2.765, 13.829, 6.698], [5.53, 16.589, 6.406], [5.53, 5.529, 6.406], [5.53, 11.059, 6.406], [0.936, 3.733, 7.783], [0.936, 9.263, 7.783], [0.936, 14.793, 7.783], [3.732, 4.594, 7.783], [3.732, 10.124, 7.783], [3.732, 15.654, 7.783], [4.595, 1.799, 7.784], [4.595, 7.329, 7.784], [4.595, 12.859, 7.784], [1.799, 0.935, 7.784], [1.799, 6.465, 7.784], [1.799, 11.995, 7.784], [2.765, 2.765, 8.983], [2.765, 8.295, 8.983], [2.765, 13.825, 8.983], [0.0, 0.0, 8.982], [0.0, 5.53, 8.982], [0.0, 11.06, 8.982], [3.714, 0.95, 10.184], [3.704, 6.475, 10.171], [3.696, 12.008, 10.165], [0.951, 1.818, 10.184], [0.932, 7.356, 10.157], [0.94, 12.887, 10.176], [1.819, 4.58, 10.179], [1.816, 10.119, 10.16], [1.823, 15.651, 10.177], [4.588, 3.705, 10.172], [4.581, 9.24, 10.161], [4.582, 14.777, 10.184], [0.004, 0.005, 11.376], [-0.004, 5.53, 11.353], [-0.017, 11.067, 11.337], [2.77, 2.767, 11.38], [2.752, 8.299, 11.342], [2.759, 13.835, 11.372], [0.95, 3.71, 12.557], [0.912, 9.246, 12.498], [0.927, 14.743, 12.539], [3.694, 4.62, 12.526], [3.671, 10.119, 12.502], [3.71, 15.653, 12.562], [4.621, 1.851, 12.544], [4.573, 7.373, 12.53], [4.577, 12.884, 12.52], [1.858, 0.929, 12.547], [1.819, 6.483, 12.501], [1.807, 11.995, 12.533], [2.796, 2.77, 13.281], [2.731, 8.305, 13.248], [2.746, 13.81, 13.288], [0.028, 0.011, 13.279], [-0.014, 5.558, 13.274], [-0.033, 11.056, 13.252], [3.723, 8.669, 15.405], [6.469, 10.724, 15.442], [3.588, 11.72, 15.039], [4.842, 14.318, 15.081], [1.933, 15.469, 15.13], [4.069, 17.394, 15.218], [1.307, 18.588, 15.229], [4.708, 20.517, 15.121], [2.088, 21.653, 15.05], [6.37, 7.656, 15.022], [7.117, 8.95, 18.105], [4.349, 10.679, 18.129], [7.193, 12.345, 18.094], [4.441, 13.968, 18.082], [7.238, 15.634, 18.134], [4.504, 17.294, 18.172], [7.27, 18.965, 18.174], [4.448, 20.602, 18.119], [7.187, 22.238, 18.013], [4.394, 7.29, 18.125], [7.893, 7.873, 20.936], [5.128, 9.532, 20.936], [7.893, 11.191, 20.936], [5.128, 12.85, 20.936], [7.893, 14.509, 20.936], [5.128, 16.168, 20.936], [7.893, 17.827, 20.936], [5.128, 19.486, 20.936], [7.893, 21.145, 20.936], [5.128, 22.804, 20.936], [3.195, 9.693, 23.635], [5.96, 11.352, 23.635], [3.195, 13.011, 23.635], [5.96, 14.67, 23.635], [3.195, 16.329, 23.635], [5.96, 17.988, 23.635], [3.195, 19.647, 23.635], [5.96, 21.306, 23.635], [3.195, 22.965, 23.635], [5.96, 8.034, 23.635]]}, "work_of_adhesion_is_capped": "The calculated work to part is larger than the metal's own work of cohesion, so the work of adhesion is the latter. The work to part is the interface's, and a margin of under about 0.1 J/m² doesn't settle which would break first.", "notes_on_the_results": {"warnings": ["The first layer's atoms have moved sideways against one another by 1.0 Å in rms, so that layer has turned or rearranged under the rest of the film, and the results are for that structure. In PET-MAD this placing takes 1.66 J/m² to part, against a median of 1.65 for all 16."]}, "run_times": ["search of a film's placings with PET-MAD (112 atoms): 62 s on 16 vCPUs (Intel Xeon).", "r²SCAN+rVV10 relaxation of a slab, 5 runs (40 to 112 atoms): 39 to 468 s each on 16 vCPUs (AMD EPYC, Intel Xeon)."]}